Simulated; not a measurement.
{"formula": "La3Mg3Ir2In", "space_group": "P-62m", "property": "optical response and colour of a metal", "method": {"name": "r²SCAN", "program": "dft", "known_error": "In our tests on 21 metals, its reflectance near 633 nm missed the measured one by 4 percentage points in the median, but by 19 to 28 in copper, TiN and AuAl₂, and in an earlier test by 38 in VN."}, "notes": ["The spectrum is that of independent particles, without local fields or spin–orbit coupling. The free electrons' damping isn't calculated, but taken as 0.1 eV. The transitions between bands are smeared by 0.1 eV, and their lifetimes, which would smooth peaks and dips, are left out.", "A reflectance is a flat surface's at normal incidence, and the colour is that of its mirror reflection in daylight. They and ε are means over polarisations. The film is free-standing and has that mean ε, and the sunlight is AM1.5G. The sphere is far smaller than the wavelength, and a value for a range is a mean over photon energy.", "r²SCAN misplaces the f levels of La, so the transitions from or to them are unreliable.", "The lowest plasmon is taken as the first energy at which ε₁ rises through zero with an ε₂ under 2, or under 5 if that zero is sharp. The strongest peak of energy loss can lie far higher. Over 8 eV ε₁ often grazes zero, so the plasmon can be many eV wide, and another zero could have counted. Its energy hasn't been tested against measurement."], "structure": {"cell": {"a": 7.569, "c": 4.365}, "sites": [["La", "3f", 0.4329, 0, 0], ["Mg", "3g", 0.7478, 0, 0.5], ["Ir", "2d", "1/3", "2/3", 0.5], ["In", "1a", 0, 0, 0]], "relaxed_in": "r²SCAN", "starting_structure": "a calculated one from the Open Quantum Materials Database"}, "values": {"unscreened_plasma_energy_of_free_electrons_eV": 2.93, "least_unscreened_plasma_energy_over_polarisations_eV": 2.25, "polarisation_of_plasmon_and_onset": "along c", "lowest_plasmon_eV": 12.32, "interband_onset_eV": null, "reflectance_percent": {"450 nm": 57, "550 nm": 56, "633 nm": 58, "650 nm": 59}, "permittivity_at_633_nm": {"ε1": -3.9, "ε2": 21}, "interband_ε2": {"0.5 eV": 85, "0.75 eV": 42, "1 eV": 25, "1.25 eV": 28, "1.5 eV": 32, "2 eV": 21, "3 eV": 14, "5 eV": 6.6}, "plasmonic_quality_−ε1/ε2_at_633_nm": 0.18, "colour_CIELAB": {"L*": 79, "a*": 1, "b*": 0, "C*": 1}, "sunlight_absorbed_by_an_opaque_piece_percent": 40, "daylight_through_a_10_nm_film_percent": 22, "width_of_hyperbolic_range_eV": 0.0, "absorption_of_a_small_sphere_in_water_um2_per_um3": {"400 to 700 nm": 15, "700 to 1350 nm": 4.9}, "mean_interband_ε2_from_800_to_2500_nm": 36}, "ground_state": {"method": "r²SCAN", "program": "dft", "energy_above_hull_meV_per_atom": 65, "magnetic_order": "none"}, "notes_on_the_results": {"notes": ["The free electrons' plasma energy is 2.93 eV (2.3 across c and 4.0 along c). The plasmon is given for light polarised along c, where the crystal conducts best. That polarisation's ε₁ first rises through zero at 1.66 eV, but with an ε₂ of 18 that is too damped to count as a plasmon. The lowest zero that is sharp, or has little loss, is the plasmon at 12.32 eV.", "For light polarised along c, the ε₂ of the transitions between bands is already over 1 at 0.3 eV, the lowest energy that is looked at, so no onset is given. A clear window, in which it stays under 1 just above the plasmon, is looked for only where the plasmon lies under 5 eV.", "At 633 nm, by axis, ε is −6.4 + 24i across c and 1.1 + 17i along c. Depending on the polarisation, it reflects 62% across c and 50% along c, a contrast of 12 points.", "The absorption of a small sphere of it in water has no strong, clear peak between 0.5 and 5 eV, but rises to 82 μm² per μm³ by 5 eV. The sphere's plasmon needs ε₁ near −3.5 and a small ε₂.", "From 1.66 eV to 2.61 eV, ε₁ is negative for one polarisation and positive for another, and that is the widest of several such stretches. But to count as hyperbolic it has to be larger in size than ε₂ in both, and no such range is 0.05 eV wide. Within that stretch it comes nearest at 2.16 eV, where ε is −4.0 + 21i across c and 2.1 + 17i along c."]}, "run_times": {"this_property": ["r²SCAN single point with independent-particle optics (9 atoms, 360 k-points, 163 bands, k·p interpolation between the k-points): 2.1 min on 4 vCPUs (AMD EPYC)."]}}